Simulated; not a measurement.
{"title": "Diffusion of Mo through RhAl, by Rh vacancies", "series": ["Guests in RhAl, on the Rh site", "Mo in intermetallic compounds, on a host atom's site"], "method": "Plane-wave PAW DFT in our DFT code, in a neutral periodic cell of the ideal crystal, of fixed size, at 0 K, with no zero-point energy or spin–orbit coupling. The learned potential PET-OMat-S 1.0 proposed starting structures, and gives none of the values. r²SCAN relaxed them with quicker settings: a 2×2×2 k-mesh, a smearing of 0.2 eV, coarser grids, larger cores for a host's late metals, and plane waves that fade out around 390 eV. r²SCAN's energies are single points at those structures, on a 8×8×8 mesh (interpolated from a coarser one) with that cutoff at 450 eV and a search for lower electronic and magnetic states, and are extrapolated from a smearing of 0.1 eV to none. PBEsol, RPBE and optB86b-vdW gave single points on the coarse mesh, with spin only where r²SCAN has moments and with those structures stretched to each one's own lattice, and take r²SCAN's correction for the mesh.", "search": "The potential found 6 forms and tried 40 paths between them. r²SCAN then made 7 relaxations, screened the saddles that could matter by single points, and made 2 climbing-image elastic bands, from bent starts. No saddle's vibrations were calculated. The search allows one vacancy, within 5.4 Å of the guest, and at most one host atom on a wrong site, so it leaves out clusters of vacancies. This is diffusion through the perfect lattice, while in a real film grain boundaries are often much faster.", "definitions": "The migration barrier is the highest saddle of the lowest path found on which the guest can travel without end, over the defect's lowest form. The pair has to travel as a whole, so the vacancy must also get round the guest, or leave it and come back. A binding energy is positive where the two attract. The activation energies are the highest saddle over the lone guest on its site, with and without the cost of making the vacancy, and hold at low temperature while few guests are paired. But where a vacancy costs less than the binding energy, most guests on these sites are paired in equilibrium, so the one with equilibrium vacancies counts from the pair, and equals the migration barrier. Clusters aren't allowed for. A guest that prefers another sort of site has to pay that difference too. A removed host atom goes to a reservoir at either of two limits. Each is where the host meets that pure element (face-centred cubic Rh; face-centred cubic Al) or, if that comes first, where the other element's vacancies cost nothing. Each method has its own limits, which are named as in r²SCAN. These are outer bounds, which ignore antisites, the host's other compounds and any that the guest would form. A relaxation volume is by how much the defect would swell a free crystal, and directions are on the conventional cell's three axes.", "known_errors": "Against measurements, the main method's activation energies with equilibrium vacancies, taken at a pure element's chemical potential or midway between the two and not at these records' narrower limits, were 51% off on average (2.25 eV, and at worst 101% too high, for Mo in MoSi₂) for 10 cases in TiC, ZrC, NbC, NiAl, MoSi₂, TiSi₂, CoSi₂ and TiN, and 9 were too high. That misses our mark for the values. The other functionals erred alike. The cell's size and the search's limits explain a part. The rest, which wasn't tested, is probably that real samples are off stoichiometry, and diffuse by clusters of defects or along boundaries. So diffusion in a real film may be many decades faster. The barrier wasn't checked apart from the other terms. In tests, a final mesh 1.6 times as dense moved 9 barriers by 0.01 eV on average (0.4% of their size, and 0.03 eV at most), and 21 vacancies' formation energies by 0.03 eV on average (1.4% of their size, and 0.13 eV at most). Cells of twice the size moved 14 barriers by 0.09 eV on average (3.0% of their size, and 0.39 eV at most), and 12 vacancies' formation energies by 0.07 eV on average (2.3% of their size, and 0.29 eV at most). VASP in our DFT code's place moved 7 barriers by 0.01 eV on average (0.3% of their size, and 0.02 eV at most), and 4 vacancies' formation energies by 0.01 eV on average (0.3% of their size, and 0.02 eV at most). The search can miss a lower path or form. Of 53 routes that a test searched again, twice as hard and with other potentials, 4 ended with a saddle or a resting form over 0.1 eV lower, and 2 with one that much higher, by up to 23% of the barrier. Binding energies are less sure in proportion. The denser mesh moved 7 of them by 0.03 eV on average (9% of their size, and 0.06 eV at most), and the larger cells moved 10 by 0.04 eV (10%, and 0.14 eV at most).", "host": {"name": "RhAl", "structure": "CsCl type", "space_group": "Pm-3m (221)", "r²SCAN lattice constants, Å": [2.979, 2.979, 2.979], "r²SCAN bulk modulus, GPa": 213, "supercell": "108 sites, at least 12.64 Å from their images", "formation energy, eV per atom": {"r²SCAN": -1.16, "PBEsol": -1.09, "RPBE": -1.06, "optB86b-vdW": -1.07}, "r²SCAN mean Bader charges, e": {"Rh": -2.15, "Al": 2.15}, "r²SCAN chemical potentials, in eV from the pure elements'": {"Rh-rich (where Al vacancies cost nothing)": {"Rh": -0.2, "Al": -2.13}, "Al-rich (where Rh vacancies cost nothing)": {"Rh": -1.98, "Al": -0.34}}}, "values": {"migration barrier, eV": {"r²SCAN": 3.51, "PBEsol": 3.46, "RPBE": 3.21, "optB86b-vdW": 3.34}, "vacancy's formation energy, eV": {"against pure Rh": {"r²SCAN": 1.98, "PBEsol": 1.94, "RPBE": 1.82, "optB86b-vdW": 1.85}, "Rh-rich (where Al vacancies cost nothing)": {"r²SCAN": 1.78, "PBEsol": 1.94, "RPBE": 1.59, "optB86b-vdW": 1.73}, "Al-rich (where Rh vacancies cost nothing)": {"r²SCAN": 0.0, "PBEsol": 0.0, "RPBE": 0.0, "optB86b-vdW": 0.0}}, "activation energy with equilibrium vacancies, eV": {"Rh-rich (where Al vacancies cost nothing)": {"r²SCAN": 5.35, "PBEsol": 5.44, "RPBE": 4.86, "optB86b-vdW": 5.13}, "Al-rich (where Rh vacancies cost nothing)": {"r²SCAN": 3.57, "PBEsol": 3.51, "RPBE": 3.27, "optB86b-vdW": 3.4}}, "binding energy of the lowest pair, eV": {"r²SCAN": -0.06, "PBEsol": -0.05, "RPBE": -0.06, "optB86b-vdW": -0.06}, "activation energy at a fixed concentration of vacancies, eV": {"r²SCAN": 3.57, "PBEsol": 3.51, "RPBE": 3.27, "optB86b-vdW": 3.4}, "r²SCAN binding energy of a pair 5.16 Å apart, eV": -0.13, "the path's highest hop that moves the guest": {"in which": "the guest moves 3.04 Å", "its top over the lowest pair, eV": {"r²SCAN": 3.51, "PBEsol": 3.44, "RPBE": 3.21, "optB86b-vdW": 3.34}}, "directions": "That barrier is for travel in all three dimensions.", "agreement": "r²SCAN, PBEsol, RPBE and optB86b-vdW put the migration barrier from 3.21 to 3.51 eV, a spread of 9% of r²SCAN's value."}, "rates": {"about": "Each is log₁₀ of a rate in s⁻¹, as ν exp(−E/kT) with that functional's energy. ν is 4.2 THz, the frequency in a sine-shaped well of the limiting hop's r²SCAN height, length and mass. That leaves out the entropy and the number of equivalent hops, which can add two or more decades, and an error of 0.1 eV is 0.75 decades at 400 °C.", "one pair's passages over the highest saddle": {"100 °C": {"r²SCAN": -34.8, "PBEsol": -34.1, "RPBE": -30.8, "optB86b-vdW": -32.5}, "400 °C": {"r²SCAN": -13.7, "PBEsol": -13.3, "RPBE": -11.4, "optB86b-vdW": -12.4}, "800 °C": {"r²SCAN": -3.9, "PBEsol": -3.6, "RPBE": -2.5, "optB86b-vdW": -3.1}}}, "the lowest form, in r²SCAN": {"form": "The guest is on a site of Rh, 0.03 Å from its centre. Empty site: Rh (4.2 Å from the guest).", "guest's nearest atoms' distances, Å": {"Al": [2.57, 2.57, 2.57, 2.57, 2.59, 2.59, 2.59, 2.59], "Rh": [3.02, 3.03, 3.04, 3.04, 3.05, 3.05]}, "guest's Bader charge, e": -2.09, "guest's Bader volume, Å³": 23.0, "guest's moment, μB": 0.0, "relaxation volume, Å³": -0.7, "atoms around the guest (x y z from it, Å)": "Al -1.50 1.49 1.46; Al 1.47 1.49 -1.50; Al 1.47 -1.49 -1.50; Al -1.50 -1.49 1.46; Al 1.53 1.43 1.52; Al 1.53 -1.43 1.52; Al -1.50 -1.48 -1.50; Al -1.50 1.48 -1.50; Rh -0.05 0.00 3.02; Rh 3.03 0.00 -0.05; Rh -0.01 3.04 -0.01; Rh -0.01 -3.04 -0.02; Rh -0.02 0.00 -3.05; Rh -3.05 0.00 -0.02"}, "the highest saddle, in r²SCAN": {"on a hop in which": "an atom of Rh moves 3.06 Å", "that atom's nearest atoms' distances, Å": {"Al": [2.32, 2.33, 2.34, 2.34]}, "guest's nearest atoms' distances, Å": {"Al": [2.56, 2.56, 2.57, 2.57, 2.58, 2.58, 2.6, 2.6], "Rh": [2.99, 3.05, 3.06, 3.06, 3.07, 3.27]}, "guest's Bader charge, e": -2.19, "guest's Bader volume, Å³": 24.0, "guest's moment, μB": 0.0, "relaxation volume, Å³": 5.5, "atoms around the guest (x y z from it, Å)": "Al -1.44 -1.48 1.50; Al 1.44 -1.49 1.50; Al -1.67 1.46 1.29; Al 1.67 1.46 1.29; Al 1.50 1.45 -1.53; Al -1.50 1.45 -1.53; Al 1.48 -1.53 -1.51; Al -1.48 -1.53 -1.50; Rh 0.00 2.99 -0.03; Rh 0.00 -0.05 -3.05; Rh 3.06 -0.07 -0.05; Rh 0.00 -3.06 -0.02; Rh -3.06 -0.07 -0.05; Rh 0.00 1.46 2.93"}, "path": {"about": "Energies here are r²SCAN's with the quicker settings, over form A, which is the lowest with the final ones. These hops can be repeated without end, and each round advances the guest by 1.72 Å along [1 -1 -1] on average.", "forms": {"A": {"energy, eV": 0.0, "form": "The guest is on a site of Rh, 0.03 Å from its centre. Empty site: Rh (4.2 Å from the guest)."}, "B": {"energy, eV": 0.48, "form": "The guest is on a site of Rh, 0.03 Å from its centre. Empty site: Rh (3.0 Å from the guest)."}}, "hops": [{"from": "A", "to": "B", "in which": "an atom of Rh moves 3.06 Å", "top, eV": 3.45}, {"from": "B", "to": "B", "in which": "the guest moves 3.04 Å", "top, eV": 3.56}, {"from": "B", "to": "A", "in which": "an atom of Rh moves 3.06 Å", "top, eV": 3.45}]}, "run_times": ["r²SCAN relaxation of the perfect supercell, in our DFT code (108 atoms): 87 s on 16 vCPUs (AMD EPYC).", "r²SCAN single points at the full cutoff, on the fine mesh with a search for lower electronic states, and on the coarse mesh, in our DFT code, 7 runs (107 to 108 atoms): 43 to 56 s each on one H100.", "single points in PBEsol, RPBE, optB86b-vdW, in our DFT code, 4 runs (107 to 108 atoms): 11 to 35 s each on one H100.", "relaxations of a reference crystal or molecule in each functional, in our DFT code, 8 runs (1 to 2 atoms): 5 to 16 s each on 8 vCPUs (AMD EPYC).", "a search for forms and paths with the learned potential PET-OMat-S 1.0, which only proposes structures (107 atoms): 227 s on 8 vCPUs (Intel Xeon).", "a stretch of the search for the lowest path, which is many r²SCAN relaxations and elastic bands, in our DFT code (107 atoms): 46 s on one H100.", "a search for single sites' forms with the learned potential PET-OMat-S 1.0, which only proposes structures, 2 runs (107 to 108 atoms): 52 to 233 s each on 4 vCPUs (AMD EPYC).", "r²SCAN relaxations of one site, in our DFT code, 2 runs (107 to 108 atoms): 32 to 93 s each on 8 vCPUs (AMD EPYC)."]}